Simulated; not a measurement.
{"step": "TaCp(NH)(CO)2* → TaCp(CO)2* + NH*", "abbreviations": {"Cp": "cyclopentadienyl, C5H5"}, "face": "ε-TaN(10-11)", "about": "Part of a network of reactions for the thermal atomic layer deposition of TaN on itself. The slab was cut from the crystal at rev-vdW-DF2's lattice (a = 5.210, c = 2.913 Å), and is 9.2 Å thick, with its lowest 58% of atoms held and N outermost. In rev-vdW-DF2 it had the lowest surface energy of 12 endings with the film's own formula, of 4 low-index faces that aren't polar, each in its smallest cell. In rev-vdW-DF2's tests of this slab with Cl, CO and an adatom, a finer k-mesh than the energies' moved an energy of adsorption by up to 0.02 eV (0.7%), a wider cell (where the site was the same) by 0.006 eV (0.3%), and more held layers by 0.03 eV (1.1%), where the percentages are of those energies' mean size. Vibrations are taken on a rigid slab, so by the reduced mass the stretch of a bond to one of its N, other than H's, can be a quarter or more too low. The film is taken to be this form of the crystal, though it may grow in another, or be amorphous.", "method": "Plane-wave PAW DFT in our DFT code. rev-vdW-DF2 made the structures and vibrations, from starts that learned potentials proposed, and r²SCAN+rVV10, optB88-vdW and RPBE are single points on those structures. optB88-vdW is close kin to rev-vdW-DF2, so their agreement shows little, and RPBE has no dispersion, so it binds large fragments too weakly. A star marks what is adsorbed. Each fragment is alone in its cell on a clean face, where a film that grows is crowded and rough. Energies are electronic, with no zero-point energy unless they say so. The slab is Ta84N84, with its lowest 98 atoms held, in a cell of 1.96 nm² by 25 Å, with a dipole correction. Its k-mesh is 2×2 shifted for structures and 2×2 shifted for energies, which are extrapolated from a Gaussian smearing of 0.2 eV. Each energy had a search for lower electronic states. rev-vdW-DF2's also tested for a magnet, and the other methods have spin only where it found one. Wavenumbers are with the slab held still, so by the reduced mass the stretch of a bond to one of its atoms is too low, by up to about half where that atom is much the lighter. Reactants and products are each at their lowest found, and apart, from runs that aren't among those timed here. Atoms count as bonded within 1.22 times the sum of their covalent radii plus 0.1 Å, and hollows of different stacking aren't told apart.", "search": "The learned potential PET-MAD began 18 scans and 40 guesses with the bonds half made, and refined the lowest, which it also tried at 24 other places. Another learned potential climbed from 32 copies of the lowest tops. A second search began from a low pose of TaCp(NH)(CO)2* that DFT had relaxed, and DFT also tried pulling that apart. DFT tried 2 of the lowest paths, and a lower one may exist. Moves between sites and conformers are taken to be faster than the step. One calculator jumped between all these structures, which is the likely cause of any warning on its trajectory's energy.", "known_errors": ["Against 15 barriers of small molecules on Ru, Rh, Ir and NiAl, derived from measurements (three are those of functionals that match molecular beams, one of them RPBE), the mean absolute error was 0.41 eV (46% of the mean size) in rev-vdW-DF2, 0.50 (55%) in r²SCAN+rVV10, 0.35 (39%) in optB88-vdW and 0.16 (18%) in RPBE. On average rev-vdW-DF2 put the 7 from the gas 0.56 eV (77%) too low, the 5 splittings on the surface 0.29 eV (31%) too low and the 3 recombinations 0.28 eV (22%) too high. In rev-vdW-DF2, 29 differences between them of over 0.2 eV (0.87 on average) were 58% off, and 86% had the right sign. So rev-vdW-DF2 missed our pass mark (0.2 eV and 25%, with differences under 50% off and 85% right in sign). RPBE met it. Trends between faces are barely tested. No measured case had a halogen, a precursor or a large ligand, or was on Mo or a silicide.", "In all 26 whole reactions that were checked against tabulated enthalpies (of metal halides, carbonyls and RuO₄), all four methods put the way from the gaseous precursor to the film too far uphill, by a mean 1.6 to 1.9 eV a molecule (47% to 57% of the mean size). Their spread doesn't show this error, and how it's shared among the steps is unknown.", "A random 162 steps were searched again on PET-MAD alone, about three times as hard and from another seed. In rev-vdW-DF2 its top was over 0.1 eV lower (about 14% of a typical barrier) in 24, and that much higher in 11. Only 10 of the lower ones were converged saddles that lead to the products, and those were at most 0.5 eV lower.", "As a test of the program alone, VASP made r²SCAN+rVV10 single points on the same structures for 1099 steps of smaller fragments without spin. Its barriers differed from our DFT code's by a mean 0.004 eV (0.6% of their mean size), and by at most 0.03."], "outcome": "On the lowest proposed path DFT couldn't converge this step's saddle, so the barrier is only an estimate, which may be too high or too low. The top is no stationary point: DFT relaxed it with its reacting coordinates held where PET-MAD's path was highest, and with springs on any other bond within the adsorbate that was about to part. ", "reaction_energy_eV": {"rev-vdW-DF2": -0.22, "r²SCAN+rVV10": -0.15, "optB88-vdW": -0.25, "RPBE": -0.48, "range": "0.33 eV, 120% of their mean size (0.10 eV without RPBE)", "signs": "agree"}, "in_rev-vdW-DF2": {"apart": {"TaCp(NH)(CO)2*": "Ta to 1 N and 3 Ta; C to 3 Ta (×2); O to 2 Ta; O to 1 Ta; N to 2 Ta", "TaCp(CO)2*": "Ta to 2 N and 4 Ta; C to 2 Ta (×2); O to 1 Ta (×2)", "NH*": "N to 3 Ta"}, "at_the_top": {"bonds_to_the_slab_Å": {"Ta1–N(s)": [2.09, 2.2], "Ta1–Ta(s)": [2.91, 3.03, 3.18, 3.4], "C12–Ta(s)": [2.18, 2.21], "O13–Ta(s)": [2.07, 2.23], "C14–Ta(s)": [2.21, 2.23], "O15–Ta(s)": [2.06], "N16–Ta(s)": [2.13, 2.14, 2.61]}, "own_bonds_Å": {"Ta1–C2": 2.45, "Ta1–C4": 2.47, "C2–C4": 1.42, "Ta1–C6": 2.43, "C4–C6": 1.42, "Ta1–C8": 2.4, "C6–C8": 1.42, "Ta1–C10": 2.41, "C2–C10": 1.42, "C8–C10": 1.43, "Ta1–C12": 2.29, "C12–O13": 1.4, "Ta1–C14": 2.16, "C14–O15": 1.34}, "bader_charge_e": -2.38, "bader_charges_e": {"Ta1": 2.0, "C2": -0.14, "C4": -0.11, "C6": -0.16, "C8": -0.14, "C10": -0.14, "C12": -0.48, "O13": -1.11, "C14": -0.34, "O15": -1.1, "N16": -1.38}, "work_function_eV": {"clean": 4.27, "with_it": 4.07}, "d_band_centre_of_the_bonded_atoms_when_clean_eV": 0.96, "largest_move_of_a_slab_atom_Å": 0.14, "wavenumbers_cm-1": "81i 62 65 88 135 137 158 185 274 284 293 309 317 347 380 428 434 463 478 500 535 592 595 602 632 791 805 809 826 829 833 896 898 937 1001 1005 1050 1056 1117 1128 1246 1352 1358 1417 1426 3137 3139 3152 3159 3167 3377", "structure_Å": "Ta1 0.00 0.00 1.18; C2 0.45 -1.22 3.25; H3 0.93 -2.20 3.20; C4 1.13 0.02 3.37; H5 2.20 0.16 3.43; C6 0.15 1.05 3.36; H7 0.36 2.12 3.42; C8 -1.13 0.45 3.24; H9 -2.09 0.96 3.20; C10 -0.94 -0.96 3.18; H11 -1.73 -1.70 3.07; C12 2.23 0.14 0.70; O13 3.23 1.12 0.63; C14 -2.09 -0.23 0.67; O15 -3.22 -0.55 1.31; N16 -0.04 2.89 0.46; H17 0.06 3.59 1.20; Ta(s) -1.25 -0.98 -1.26; Ta(s) 2.05 -1.41 -0.81; Ta(s) -1.67 2.24 -0.76; N(s) -0.18 0.79 -0.88; Ta(s) 1.66 1.95 -0.44; N(s) 0.23 -1.80 0.14; Ta(s) 4.47 0.92 -1.22; Ta(s) -3.92 0.13 -0.50; Ta(s) 0.85 4.70 -1.19"}}, "notes": ["Whatever has over nine atoms other than H is in a wider cell than the rest. Each energy is taken against its own cell's clean slab."], "doubts": ["Some of these results are doubtful; see the notes after them."], "notes_on_the_results": {"doubts": ["TaCp(CO)2* has a pose 0.38 eV lower in rev-vdW-DF2 that counts as broken, though its Ta–C distance is only 2.97 Å, so its energy depends on where a bond is taken to end."]}, "run_times": ["a search for a fragment's poses with the learned potential PET-MAD (185 atoms): 1,418 s on 16 vCPUs (AMD EPYC).", "a search for a step's saddles with the learned potential PET-MAD, 2 runs (185 atoms): 2,277 to 3,878 s each on 16 vCPUs (Intel Xeon).", "rev-vdW-DF2 search for a saddle and its ends in our DFT code, with the learned potential PET-MAD choosing the steps, 4 runs (185 atoms): 4,817 to 40,466 s each on 16 vCPUs (AMD EPYC, Intel Xeon).", "rev-vdW-DF2 relaxation of a slab in our DFT code (168 atoms): 202 s on 16 vCPUs (Intel Xeon).", "rev-vdW-DF2 single point on a slab in our DFT code, with a search for lower electronic states, 2 runs (168 atoms): 214 to 3,663 s each on 16 vCPUs (AMD EPYC, Intel Xeon).", "r²SCAN+rVV10 single point on a slab in our DFT code, with a search for lower electronic states, 2 runs (168 to 185 atoms): 451 to 811 s each on 16 vCPUs (AMD EPYC, Intel Xeon).", "optB88-vdW single point on a slab in our DFT code, with a search for lower electronic states, 2 runs (168 to 185 atoms): 216 to 361 s each on 16 vCPUs (Intel Xeon).", "RPBE single point on a slab in our DFT code, with a search for lower electronic states, 2 runs (168 to 185 atoms): 170 to 189 s each on 16 vCPUs (AMD EPYC, Intel Xeon).", "searches for saddles and their ends with a learned potential, and not DFT (185 atoms): 62 s on one shared H100.", "a run of our DFT code that needed more memory (185 atoms): 632 s on 16 vCPUs (AMD EPYC).", "rev-vdW-DF2 single point on a slab in our DFT code, with a search for lower electronic states (185 atoms): 701 s on 32 vCPUs (AMD EPYC).", "rev-vdW-DF2 force constants of an adsorbate by finite differences in our DFT code, 3 runs (185 atoms): 3,364 to 6,029 s each on 16 vCPUs (AMD EPYC, Intel Xeon)."]}